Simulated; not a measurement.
{"formula": "Tl3Ce3HfS8", "space_group": "R-3m", "property": "magnetic ground state among collinear orders", "method": {"name": "r²SCAN+rVV10", "program": "dft", "known_error": "On compounds of Ce, Yb and the actinides in our tests, it told rightly whether a magnet has a net moment or is an antiferromagnet in 29 of 41, and gave moments to 30 of 43 that have no magnetic order. Its competing phases and elements may have used any of our builds. Put on one zero, their energies agreed within 0.13 meV per atom in nine of ten, but about one magnetic run in fifty ended in another state."}, "notes": ["The moments are spins alone, and a site's is that within a sphere whose radius is about 0.4 of its atom's shortest bond.", "The values with spin–orbit coupling rest on a further run, with no atom moved and the spins started along c. All the others leave it out. A small change in Ce's spin doesn't show that the coupling matters little.", "r²SCAN leaves the 4f electron of trivalent Ce at the Fermi level, which can make an insulator a metal. A partly filled 4f shell has several states in r²SCAN, and a calculation can end in one that is up to 0.1 eV per atom above the lowest.", "Beside the open 4f shell of trivalent Ce, Eu or Yb, the gap in r²SCAN+rVV10 usually opens at the 4f levels, and was 4 to 8 times too narrow in our tests on five oxides.", "The moment on Ce is the spin alone, without the orbital moment, which opposes the spin and is usually larger."], "caution": "Some of these results are doubtful; see the notes after them.", "values": {"magnetic_order": "antiferromagnetic", "kind_of_order_is_decided_in_this_method": false, "net_moment_μB_per_formula_unit": 0.0, "site_moments_μB": {"Ce": [0.99, -0.99]}, "with_spin_orbit": {"sizes_of_spin_moments_μB": {"Ce": 0.97}}, "without_it_on_the_same_k_points": {"sizes_of_spin_moments_μB": {"Ce": 0.99}}, "list_of_orders": [{"order": "the ground state's order (spins opposed in 2/3 of the Ce–Ce pairs at 4.08 Å, 1/3 at 7.06 Å and 1/3 at 7.80 Å)", "energy_meV_per_magnetic_atom": -61}, {"order": "spins opposed in 2/3 of the Ce–Ce pairs at 4.08 Å, 2/3 at 7.06 Å and 1/3 at 7.80 Å", "energy_meV_per_magnetic_atom": -60}, {"order": "spins opposed in 2/3 of the Ce–Ce pairs at 4.08 Å, 2/3 at 7.06 Å and 2/3 at 7.80 Å", "energy_meV_per_magnetic_atom": -60}, {"order": "parallel spins", "energy_meV_per_magnetic_atom": 0}]}, "structure": {"cell": {"a": 8.161, "c": 22.329}, "sites": [["Tl", "9d", 0.5, 0, 0.5], ["Ce", "9e", 0.5, 0, 0], ["Hf", "3a", 0, 0, 0], ["S", "6c", 0, 0, 0.264], ["S", "18h", 0.1515, 0.8485, 0.0647]], "relaxed_in": "r²SCAN+rVV10", "starting_structure": "a calculated one from the Alexandria database"}, "ground_state": {"method": "r²SCAN+rVV10", "program": "dft", "energy_above_hull_meV_per_atom": 46}, "notes_on_the_results": {"notes": ["By their coarse meshes of k-points, the list's energies can be several meV off.", "The magnetic order is undecided, since the lowest states are too close to rank with confidence. One of them has a net moment of 1.0 μB per formula unit, and the values are for another. Spins are opposed in 2/3 of the Ce–Ce pairs at 4.08 Å. The spins form (110) layers 2.0 Å apart, two up and two down.", "This is the lowest state found from six collinear starts. The list's distances and energies, per Ce, are from rougher runs with fewer k-points, on the structure relaxed from parallel spins. With the two compared states relaxed and with the full k-points, this state lies 60 meV per Ce below parallel spins. The list leaves out further states, from +59 up.", "In our runs on such 4f spins, the parallel order and the best opposed one mostly lie within a few meV, so a difference this large probably comes from another filling of the 4f orbitals. So the order is in doubt.", "The ground state's band edges weren't searched for again with spin–orbit coupling, so its gap with that may be too wide."]}}